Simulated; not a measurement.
{"formula": "MgCd2ZnSe4", "space_group": "I-4", "property": "point defect", "of": {"defect": "Se vacancy"}, "method": {"name": "r²SCAN+rVV10 supercell at one k-point, searched from several starting structures in PBEsol, corrected for its size, and set against HSE06's band edges", "program": "VASP 6.6.1, with our DFT code for the band edges and the permittivity, and pydefect 0.10.1 for the correction", "known_error": "Seven anion vacancies' levels were 0.6 eV from measured ones on average; formation energies were 0.5 eV off for Schottky and Frenkel pairs, nearly all in halides, and a like calculation of neutral oxygen vacancies was 0.8 eV off."}, "notes": ["Charges from +2 to 0 were calculated, in a supercell of 48 atoms whose images lie 11.1 Å apart. There, at one mean-value k-point, away from Γ, VASP relaxed seven defect structures with PBEsol, and then, with r²SCAN+rVV10, the best at each charge that the defect held. A relaxation stops, often at its first step in the second functional, once it is predicted to gain under 4 meV more in the first or 8 meV in the second, and that gain is counted. One that runs out of steps may have up to 50 meV left. The size correction (after Kumagai and Oba) uses a static permittivity of 8.8.", "The remaining notes are on the crystal's structure and ground state.", "The gap in r²SCAN+rVV10 is typically 20 to 30% too narrow, by our tests."], "caution": "Some of these results are doubtful; see the notes after them.", "values": {"host_band_gap_eV": 2.23, "stable_charges": [2, 0], "further_charges_may_be_stable": true, "transition_levels": [{"charges": "+2/0", "above_valence_band_eV": 1.07, "below_conduction_band_eV": 1.16}], "formation_energy_with_fermi_level_at_valence_band_top_eV": {"+2": -0.45, "0": 1.69}, "formation_energy_with_fermi_level_in_mid_gap_eV": 1.69, "growth_for_these_energies": {"favours_the_defect": "most", "chemical_potentials_from_elements_at_0_K_eV": {"Se": -1.45}, "in_equilibrium_with": ["the phases into which the crystal would decompose, in its place", "elemental Cd", "solid MgSe from the Materials Project", "solid ZnSe from the Materials Project"]}, "opposite_growth": {"chemical_potentials_from_elements_at_0_K_eV": {"Se": -0.07}, "in_equilibrium_with": ["the phases into which the crystal would decompose, in its place", "solid CdSe from the Materials Project", "solid ZnSe from the Materials Project", "solid MgSe₂ from the Materials Project"], "adds_to_formation_energy_eV": 1.39}}, "structure": {"cell": {"a": 5.946, "c": 11.843}, "sites": [["Mg", "2a", 0, 0, 0], ["Cd", "2b", 0, 0, 0.5], ["Cd", "2c", 0, 0.5, 0.25], ["Zn", "2d", 0, 0.5, 0.75], ["Se", "8g", 0.2299, 0.2579, 0.8716]], "relaxed_in": "r²SCAN+rVV10", "starting_structure": "a calculated one from the Open Quantum Materials Database"}, "ground_state": {"method": "r²SCAN+rVV10", "program": "our DFT code", "energy_above_hull_meV_per_atom": 12, "magnetic_order": "none"}, "notes_on_the_results": {"notes": ["Aligned by the mean electrostatic potential, HSE06's valence-band top lies 0.30 eV below r²SCAN+rVV10's, and its conduction-band bottom 0.21 eV above r²SCAN+rVV10's, whose gap is 1.72 eV with the supercell's settings. Unless it is said below, a deep level stays put while those edges move, so its depth changes by that edge's shift.", "The level (+2/0) takes more than one electron at once (negative U), and there the charge +1 lies 0.36 eV higher with its electron self-trapped (and its self-interaction taken out).", "At a charge of +2, its nearest Zn (at first 2.45 Å away) moves about 0.65 Å outwards, its nearest Mg (at first 2.56 Å away) moves about 0.55 Å outwards, and its 2 nearest Cd (at first 2.64 Å away) move about 0.6 Å outwards. At a charge of 0, its nearest Zn (at first 2.45 Å away) moves about 0.6 Å outwards, its nearest Mg (at first 2.56 Å away) moves about 0.2 Å inwards, and its 2 nearest Cd (at first 2.64 Å away) move about 0.7 Å inwards.", "These energies put the crystal 12 meV per atom above its competing phases of other formulas, which is within the functional's error, so it is taken as level with them, which narrows the chemical potentials' range or fixes them.", "The following capture's numbers are only for information, and aren't settled, since one of its two states is never stable. At a charge of +1 the defect can capture a hole from the valence-band top, which frees 1.43 eV. The atoms then move, by 12.6 amu^½ Å in mass-weighted distance, and give 1.16 eV to phonons, so the emission peaks at 0.27 eV. Of that relaxation, 0.15 eV is the correction for the cell's size, mostly for the ions' polarisation beyond it. The motion and its forces are only those within the cell. By the forces that set off that motion, the phonons' mean energy is 12 meV, and so the Huang–Rhys factor is 98. That makes the band 0.28 eV wide at half its height in the cold, and 0.58 eV at 300 K. The two states' parabolas cross 0.02 eV up, which is the classical barrier to capture without light. Any error in HSE06's gap passes into these energies. This capture is at the level (+2/+1), 1.43 eV above the valence-band top and 0.80 eV below the conduction-band bottom. That isn't among the levels above, since the state at a charge of +1 misses being stable by 0.36 eV where it comes nearest. In that state the electron traps itself. 33% of its orbital is on one Cd, with 29% in all on three Se nearby. The Cd's 3 bonds to Se, of 2.56 Å, lengthen by between 0.14 and 0.17 Å. The Cd moves 1.00 Å relative to those neighbours.", "No run was made at a negative charge, since the search stops where PBEsol shows no level of the defect's own for more electrons, so such a state isn't ruled out.", "With the Fermi level at the valence-band top, the formation energy is 0.98 eV at a charge of +1. By these runs that charge is never stable.", "With the Fermi level less than 0.22 eV above the valence-band top its energy is below zero, so it would form until it had pushed the Fermi level back."]}, "run_times": {"this_property": ["Our DFT code, r²SCAN single point, 2 runs (8 atoms): 6 s (4×4×4 k-mesh) and 14 s (200 k-points) on 4 vCPUs.", "Our DFT code, r²SCAN single point with band energies, 3 runs (8 atoms): from 11 s (4×4×4 k-mesh, bands at 62 k-points) to 14 s (5×5×5 k-mesh, bands at 4 k-points) on 4 vCPUs, summing to 39 s.", "Our DFT code, HSE06 single point (8 atoms, 4×4×4 k-mesh): 39 s on 16 vCPUs (AMD EPYC).", "Our DFT code, r²SCAN DFPT Γ-point phonons, permittivity and Born charges with their ground state (8 atoms, 75 k-points, further k-points of its own for the field's response): 43 s on 16 vCPUs (AMD EPYC).", "pydefect, finite-size charge corrections, 9 runs: 2 to 4 s each on 4 vCPUs, summing to 23 s.", "Its runs, timed or not, include those on the perfect crystal, and any on an element, but not those behind its hull of competing phases."]}}